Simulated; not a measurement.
{"material": "amorphous Zr₀.₉Ti₀.₁O₂ on monolayer MoSe₂", "family": "amorphous insulators on monolayer channels", "design": {"channel": "MoSe2", "host": "Zr", "guest": "Ti", "share": 0.1, "nitrogen": 0}, "what": "one periodic stack of amorphous Zr₀.₉Ti₀.₁O₂ and monolayer MoSe₂, with two interfaces", "formula": "Mo12Ti4Zr36H8O84Se24", "method": "A stack is periodic, with one perfect trigonal prismatic sheet of 12 formula units between the two faces of a film of the insulator. The film was melted and quenched alone by the learned potential PET-MAD, with every mass set to 25 u, and four hydrogens on each face, which extra anions balance (two H₂O in an oxide). Restraints kept it within 21 Å, the anions apart, and each hydrogen on an anion near its face. That potential, with D3's dispersion, laid the sheet on the film and set the stack's height. Then r²SCAN+rVV10 relaxed its atoms for up to about eight steps at Γ, and r²SCAN at one other k-point lined up the sheet and the film's middle by the potentials at their atoms. The insulator's edges are medians over 6 cells of the glass alone, which PET-MAD quenched and r²SCAN relaxed. They are from PBE0 with 1/ε∞ of exact exchange, in one snapshot of PET-MAD's zero-point and 300 K vibrations. The sheet is cut from the 2H crystal, as r²SCAN+rVV10 relaxes that. Its edges are the free sheet's in HSE06, each moved as spin–orbit coupling moves r²SCAN's. The code is our DFT code, but for the crystal, the spin–orbit shifts and the glass's ε∞, which are VASP's.", "check_against_measurements": {"summary": "This method failed its check, against 20 barriers for holes by photoemission on MoS₂ and WS₂ of one or more layers. A change of insulator was 1.31 eV off (root mean square), where 0.5 was allowed and predicting no change gives 1.28. The values were 1.0 eV off, and the worst, one each of TiO₂ and ZnO, 2.5 eV. Three changes of channel on silica were 0.95 eV off, against 0.57. Six conduction edges by internal photoemission were from 0.4 eV too low to 1.4 eV too high. These figures are from before hydrogen was tethered to the anions in the melt. The channel's gap, which the barrier for electrons subtracts, is unchecked, as are the density, the permittivity and the bonds.", "properties": {}}, "caveats": ["The barriers rest on the dipoles of the film's faces, which the potential and the assumed amount of hydrogen set, and the standard errors leave that out. The potential feels no long-range field, and nothing keeps a film unpolarised. So a stack's barriers are for the film's middle, between faces whose own can differ by 2 eV. An insulator that is grown on a sheet may meet it quite differently, and its screening of the sheet's gap isn't included.", "A stack has a gap if r²SCAN gives it over 0.3 eV at its one k-point. The others are averaged in, and the mean is unsound if they are the majority.", "By our own rule, a cell is partly crystallised if its cations' strongest Bragg peak is over half a perfect crystal's. Glassy ones have 0.15 to 0.4 of it, and some lie between.", "The hybrid's gaps of these glasses can miss those of real films by about 2 eV either way. Silica's is 9.9 eV against a measured 8.9 (Afanas'ev and Stesmans, 2000).", "The quick quench leaves defects in some films, such as molecules of water, or silicon with under four anions."], "this_stack": {"electron_barrier_ev": 1.266, "hole_barrier_ev": 2.459, "r2scan_gap_at_one_k_point_ev": 1.827}, "mean_of_all_stacks": {"electron_barrier_ev": 1.371, "hole_barrier_ev": 2.355, "percent_with_a_gap": 100.0}, "partly_crystallised": false, "strongest_bragg_peak_of_the_cations": 0.214, "closest_pair_across_without_hydrogen": {"atoms": "Se–O", "angstrom": 3.09}, "hydrogens_on_no_anion": 0, "oxygens_with_two_or_more_hydrogens": 0, "quench_ps": 14.7, "structure_from_learned_potential": {"lattice_angstrom": [[11.46, 0.0, 0.0], [-5.73, 9.924, 0.0], [0.0, 0.0, 25.974]], "sites_fractional": [["Mo", 0.157, 0.6591, 0.0625], ["Se", 0.824, 0.3263, 0.9982], ["Se", 0.8236, 0.3263, 0.1256], ["Mo", 0.3225, 0.992, 0.0628], ["Se", 0.9913, 0.6598, 0.9986], ["Se", 0.9904, 0.6593, 0.1261], ["Mo", 0.1567, 0.1589, 0.0615], ["Se", 0.8245, 0.827, 0.9986], ["Se", 0.8237, 0.8262, 0.1252], ["Mo", 0.3235, 0.4924, 0.0618], ["Se", 0.99, 0.1596, 0.998], ["Se", 0.9904, 0.1597, 0.1255], ["Mo", 0.4901, 0.826, 0.0623], ["Se", 0.1569, 0.4929, 0.9983], ["Se", 0.1567, 0.4913, 0.1257], ["Mo", 0.4899, 0.3256, 0.0615], ["Se", 0.1575, 0.9922, 0.9983], ["Se", 0.1566, 0.9938, 0.1261], ["Mo", 0.6569, 0.6596, 0.0619], ["Se", 0.3235, 0.3258, 0.9976], ["Se", 0.3232, 0.325, 0.1243], ["Mo", 0.8237, 0.9935, 0.062], ["Se", 0.4904, 0.66, 0.9983], ["Se", 0.4901, 0.6587, 0.1258], ["Mo", 0.6565, 0.16, 0.0619], ["Se", 0.3235, 0.8262, 0.9989], ["Se", 0.3238, 0.8258, 0.1263], ["Mo", 0.8243, 0.4931, 0.0621], ["Se", 0.4877, 0.1569, 0.9988], ["Se", 0.4902, 0.1604, 0.1259], ["Mo", 0.9914, 0.8265, 0.0623], ["Se", 0.6576, 0.4931, 0.9982], ["Se", 0.6563, 0.4925, 0.1255], ["Mo", 0.9904, 0.3263, 0.0619], ["Se", 0.6566, 0.9931, 0.9983], ["Se", 0.6568, 0.9942, 0.1254], ["O", 0.1786, 0.6768, 0.3261], ["O", 0.2422, 0.1174, 0.437], ["O", 0.4142, 0.0133, 0.4743], ["O", 0.1401, 0.1771, 0.6369], ["Zr", 0.1839, 0.0387, 0.3677], ["Zr", 0.6491, 0.4186, 0.385], ["O", 0.0114, 0.5646, 0.7499], ["O", 0.4149, 0.7764, 0.488], ["Zr", 0.9893, 0.965, 0.6207], ["O", 0.645, 0.3021, 0.3188], ["Zr", 0.6328, 0.8944, 0.2986], ["O", 0.6748, 0.0783, 0.8082], ["Ti", 0.1468, 0.2519, 0.572], ["Zr", 0.8133, 0.4608, 0.7245], ["Zr", 0.1485, 0.3673, 0.3894], ["O", 0.3136, 0.9584, 0.371], ["Zr", 0.7109, 0.2748, 0.8277], ["O", 0.2206, 0.7436, 0.692], ["Zr", 0.2304, 0.7417, 0.7735], ["O", 0.3433, 0.1435, 0.3089], ["O", 0.055, 0.5892, 0.5163], ["O", 0.4264, 0.8556, 0.7693], ["Zr", 0.9759, 0.7282, 0.5104], ["O", 0.0383, 0.3179, 0.5821], ["O", 0.5246, 0.6947, 0.3136], ["Zr", 0.4985, 0.6013, 0.3873], ["O", 0.8224, 0.5355, 0.5556], ["O", 0.2253, 0.5521, 0.754], ["O", 0.9434, 0.4403, 0.6601], ["O", 0.658, 0.114, 0.5108], ["Zr", 0.1481, 0.5372, 0.6804], ["O", 0.7196, 0.0385, 0.7092], ["O", 0.8508, 0.0739, 0.6294], ["Zr", 0.9045, 0.4326, 0.4527], ["O", 0.9087, 0.3504, 0.848], ["O", 0.3905, 0.7081, 0.3863], ["O", 0.9867, 0.0145, 0.401], ["Zr", 0.9466, 0.4456, 0.5782], ["O", 0.3304, 0.4668, 0.4311], ["O", 0.0178, 0.8267, 0.3648], ["O", 0.0585, 0.316, 0.7098], ["Zr", 0.3214, 0.0498, 0.5298], ["O", 0.1734, 0.7537, 0.4396], ["O", 0.3009, 0.6197, 0.2419], ["Zr", 0.3314, 0.3136, 0.4727], ["O", 0.7801, 0.5725, 0.6754], ["O", 0.9546, 0.237, 0.3574], ["O", 0.7796, 0.2432, 0.4136], ["O", 0.4473, 0.8777, 0.3002], ["O", 0.2819, 0.4787, 0.3319], ["O", 0.7237, 0.4336, 0.7902], ["O", 0.4974, 0.9204, 0.66], ["O", 0.5137, 0.1555, 0.7882], ["O", 0.3187, 0.3938, 0.5486], ["Zr", 0.5474, 0.0302, 0.739], ["Zr", 0.4341, 0.5093, 0.6109], ["Zr", 0.4981, 0.0983, 0.3374], ["O", 0.3282, 0.3849, 0.2341], ["O", 0.6991, 0.3666, 0.4632], ["O", 0.1799, 0.2159, 0.3492], ["Zr", 0.3143, 0.0986, 0.7831], ["Zr", 0.337, 0.3239, 0.3035], ["Zr", 0.5719, 0.757, 0.5158], ["O", 0.8498, 0.0616, 0.4728], ["Zr", 0.2589, 0.6898, 0.5403], ["O", 0.8985, 0.6177, 0.446], ["O", 0.5842, 0.6817, 0.6424], ["O", 0.7503, 0.9045, 0.3604], ["Zr", 0.8224, 0.1304, 0.5487], ["Zr", 0.3715, 0.8522, 0.4216], ["O", 0.1375, 0.9345, 0.6422], ["O", 0.8486, 0.3014, 0.7511], ["O", 0.9843, 0.0736, 0.5536], ["O", 0.7045, 0.6226, 0.3732], ["O", 0.6218, 0.2728, 0.8933], ["O", 0.7207, 0.909, 0.2334], ["O", 0.7871, 0.2499, 0.6014], ["O", 0.3933, 0.0728, 0.7022], ["O", 0.9161, 0.7917, 0.5772], ["O", 0.5397, 0.4612, 0.453], ["O", 0.8595, 0.4802, 0.3674], ["Zr", 0.8313, 0.3103, 0.325], ["O", 0.6936, 0.1015, 0.3171], ["Zr", 0.8337, 0.8028, 0.4015], ["O", 0.1474, 0.5856, 0.6032], ["O", 0.9455, 0.4007, 0.2664], ["O", 0.3214, 0.1607, 0.8535], ["O", 0.5134, 0.2128, 0.4], ["Ti", 0.2139, 0.2892, 0.6942], ["Zr", 0.8501, 0.2251, 0.6749], ["O", 0.4058, 0.6518, 0.5676], ["Zr", 0.0402, 0.0451, 0.4778], ["Zr", 0.0318, 0.4213, 0.7886], ["O", 0.2725, 0.4662, 0.6549], ["O", 0.6669, 0.2697, 0.6874], ["Zr", 0.3026, 0.917, 0.6483], ["Zr", 0.8121, 0.0823, 0.3997], ["O", 0.4869, 0.4247, 0.3513], ["Zr", 0.0534, 0.6708, 0.3786], ["O", 0.5726, 0.4259, 0.6018], ["O", 0.6213, 0.6182, 0.545], ["O", 0.5732, 0.0143, 0.4049], ["O", 0.8869, 0.8319, 0.4758], ["Ti", 0.3368, 0.6785, 0.3107], ["Zr", 0.6261, 0.4413, 0.5197], ["Ti", 0.5958, 0.1541, 0.4553], ["O", 0.6245, 0.7422, 0.4426], ["O", 0.1486, 0.6054, 0.838], ["O", 0.1257, 0.9176, 0.5081], ["Zr", 0.749, 0.6572, 0.6176], ["O", 0.4099, 0.1077, 0.6022], ["O", 0.6751, 0.911, 0.5659], ["O", 0.1235, 0.2559, 0.4599], ["O", 0.2149, 0.1562, 0.5297], ["O", 0.205, 0.9003, 0.786], ["O", 0.4653, 0.2551, 0.513], ["O", 0.2877, 0.861, 0.5692], ["O", 0.9011, 0.326, 0.5124], ["Zr", 0.5046, 0.2563, 0.6519], ["O", 0.8231, 0.844, 0.6588], ["Zr", 0.6622, 0.8981, 0.647], ["O", 0.2209, 0.1941, 0.7465], ["O", 0.0695, 0.4855, 0.4093], ["O", 0.3978, 0.346, 0.6728], ["H", 0.7505, 0.8719, 0.2068], ["H", 0.3023, 0.6803, 0.2159], ["H", 0.3192, 0.4644, 0.2289], ["H", 0.0351, 0.4571, 0.2533], ["H", 0.0955, 0.611, 0.8655], ["H", 0.6529, 0.3425, 0.9189], ["H", 0.7514, 0.0668, 0.803], ["H", 0.4015, 0.2006, 0.8746]]}, "structure_after_r2scan": {"lattice_angstrom": [[11.46, 0.0, 0.0], [-5.73, 9.924, 0.0], [0.0, 0.0, 25.974]], "sites_fractional": [["Mo", 0.1125, 0.6201, 0.0608], ["Se", 0.7799, 0.2874, 0.9968], ["Se", 0.7791, 0.2871, 0.1249], ["Mo", 0.279, 0.9541, 0.0609], ["Se", 0.9464, 0.6204, 0.9967], ["Se", 0.9462, 0.6205, 0.1249], ["Mo", 0.112, 0.1202, 0.06], ["Se", 0.7797, 0.7879, 0.9968], ["Se", 0.7794, 0.7874, 0.1241], ["Mo", 0.2795, 0.4536, 0.0606], ["Se", 0.9453, 0.1211, 0.9964], ["Se", 0.946, 0.1206, 0.1246], ["Mo", 0.4461, 0.7873, 0.0604], ["Se", 0.1127, 0.4538, 0.9967], ["Se", 0.1131, 0.4536, 0.1249], ["Mo", 0.4451, 0.2865, 0.0605], ["Se", 0.1128, 0.9534, 0.9964], ["Se", 0.1124, 0.9545, 0.1246], ["Mo", 0.6124, 0.6209, 0.0606], ["Se", 0.2792, 0.2871, 0.9962], ["Se", 0.2778, 0.2855, 0.124], ["Mo", 0.779, 0.9547, 0.0605], ["Se", 0.4459, 0.6206, 0.9965], ["Se", 0.4465, 0.6207, 0.1244], ["Mo", 0.6122, 0.121, 0.0605], ["Se", 0.279, 0.7873, 0.9968], ["Se", 0.2796, 0.7872, 0.1246], ["Mo", 0.7798, 0.4539, 0.0608], ["Se", 0.4446, 0.1195, 0.9967], ["Se", 0.4459, 0.121, 0.1249], ["Mo", 0.9465, 0.7872, 0.0607], ["Se", 0.6128, 0.4543, 0.9973], ["Se", 0.612, 0.4536, 0.1246], ["Mo", 0.946, 0.2873, 0.0608], ["Se", 0.6124, 0.9545, 0.9963], ["Se", 0.6118, 0.9546, 0.1242], ["O", 0.1937, 0.6849, 0.3265], ["O", 0.2563, 0.1288, 0.4357], ["O", 0.4249, 0.0199, 0.4741], ["O", 0.1612, 0.1904, 0.6315], ["Zr", 0.1972, 0.0471, 0.3669], ["Zr", 0.6626, 0.4259, 0.3841], ["O", 0.0047, 0.5921, 0.7622], ["O", 0.4292, 0.7875, 0.4885], ["Zr", 0.0065, 0.9789, 0.6205], ["O", 0.6596, 0.3081, 0.3196], ["Zr", 0.6415, 0.9034, 0.2995], ["O", 0.6859, 0.0992, 0.8084], ["Ti", 0.1604, 0.2628, 0.5672], ["Zr", 0.8254, 0.4738, 0.726], ["Zr", 0.1582, 0.3679, 0.3903], ["O", 0.3268, 0.9704, 0.3726], ["Zr", 0.698, 0.2853, 0.8313], ["O", 0.2268, 0.7477, 0.6934], ["Zr", 0.2343, 0.7565, 0.7744], ["O", 0.3589, 0.1525, 0.3083], ["O", 0.0698, 0.6, 0.5172], ["O", 0.4316, 0.8685, 0.7697], ["Zr", 0.9897, 0.7381, 0.5108], ["O", 0.0619, 0.3377, 0.5812], ["O", 0.5344, 0.7017, 0.3148], ["Zr", 0.5167, 0.6119, 0.3891], ["O", 0.838, 0.5492, 0.5562], ["O", 0.2093, 0.5528, 0.7582], ["O", 0.9589, 0.4575, 0.663], ["O", 0.6704, 0.1292, 0.5126], ["Zr", 0.1626, 0.5405, 0.6811], ["O", 0.7336, 0.0501, 0.7107], ["O", 0.8631, 0.0853, 0.6293], ["Zr", 0.919, 0.4425, 0.4536], ["O", 0.8929, 0.373, 0.8564], ["O", 0.4043, 0.7133, 0.3872], ["O", 0.0029, 0.0234, 0.4013], ["Zr", 0.9636, 0.4579, 0.5798], ["O", 0.3441, 0.4684, 0.4278], ["O", 0.0306, 0.8341, 0.3639], ["O", 0.0711, 0.3159, 0.6962], ["Zr", 0.337, 0.057, 0.5313], ["O", 0.1893, 0.7587, 0.4378], ["O", 0.3309, 0.6539, 0.2412], ["Zr", 0.3487, 0.3194, 0.4719], ["O", 0.7877, 0.5771, 0.6746], ["O", 0.9664, 0.2401, 0.3596], ["O", 0.7935, 0.2557, 0.4141], ["O", 0.4683, 0.9065, 0.3062], ["O", 0.2845, 0.4833, 0.329], ["O", 0.7166, 0.4349, 0.7878], ["O", 0.51, 0.9302, 0.6616], ["O", 0.5143, 0.161, 0.7887], ["O", 0.3379, 0.4014, 0.5479], ["Zr", 0.5587, 0.0423, 0.7395], ["Zr", 0.4522, 0.5178, 0.6108], ["Zr", 0.5109, 0.1024, 0.3362], ["O", 0.367, 0.407, 0.2328], ["O", 0.7151, 0.3807, 0.463], ["O", 0.1972, 0.2269, 0.3484], ["Zr", 0.3166, 0.1074, 0.7808], ["Zr", 0.3553, 0.3313, 0.3016], ["Zr", 0.5856, 0.7678, 0.5169], ["O", 0.8608, 0.0697, 0.4732], ["Zr", 0.2729, 0.6981, 0.5406], ["O", 0.9181, 0.6285, 0.4455], ["O", 0.5999, 0.6926, 0.6416], ["O", 0.7617, 0.9109, 0.361], ["Zr", 0.8329, 0.1401, 0.5491], ["Zr", 0.3866, 0.861, 0.4207], ["O", 0.1543, 0.9468, 0.6409], ["O", 0.8791, 0.326, 0.7533], ["O", 0.9975, 0.0851, 0.5524], ["O", 0.7184, 0.6312, 0.3744], ["O", 0.5926, 0.2803, 0.8923], ["O", 0.7265, 0.9206, 0.2332], ["O", 0.8066, 0.2656, 0.603], ["O", 0.4052, 0.0829, 0.702], ["O", 0.9328, 0.8062, 0.5771], ["O", 0.554, 0.4724, 0.4538], ["O", 0.8735, 0.4915, 0.3663], ["Zr", 0.847, 0.3185, 0.3267], ["O", 0.7138, 0.1109, 0.3204], ["Zr", 0.8498, 0.8133, 0.4008], ["O", 0.1634, 0.5965, 0.6046], ["O", 0.9574, 0.3999, 0.2666], ["O", 0.3183, 0.1676, 0.8509], ["O", 0.5268, 0.223, 0.4008], ["Ti", 0.2284, 0.299, 0.6902], ["Zr", 0.8659, 0.2375, 0.6769], ["O", 0.4187, 0.6566, 0.5666], ["Zr", 0.0547, 0.0524, 0.4778], ["Zr", 0.0288, 0.4537, 0.8019], ["O", 0.3016, 0.4881, 0.66], ["O", 0.6808, 0.2737, 0.6904], ["Zr", 0.3158, 0.9234, 0.6494], ["Zr", 0.8168, 0.0881, 0.4007], ["O", 0.4998, 0.4338, 0.3507], ["Zr", 0.0657, 0.6784, 0.3781], ["O", 0.588, 0.4331, 0.601], ["O", 0.638, 0.6295, 0.5461], ["O", 0.5895, 0.0251, 0.4074], ["O", 0.9017, 0.8407, 0.4755], ["Ti", 0.3413, 0.667, 0.3124], ["Zr", 0.641, 0.4521, 0.5202], ["Ti", 0.6052, 0.1664, 0.4564], ["O", 0.6384, 0.7516, 0.4441], ["O", 0.1626, 0.6378, 0.8449], ["O", 0.1419, 0.9246, 0.5071], ["Zr", 0.7658, 0.67, 0.6172], ["O", 0.4293, 0.116, 0.6028], ["O", 0.6857, 0.9221, 0.567], ["O", 0.1385, 0.2667, 0.4635], ["O", 0.2312, 0.1618, 0.5289], ["O", 0.204, 0.9101, 0.7835], ["O", 0.4837, 0.2605, 0.5116], ["O", 0.3021, 0.8687, 0.5707], ["O", 0.9146, 0.3369, 0.5137], ["Zr", 0.5221, 0.2647, 0.6519], ["O", 0.8394, 0.8573, 0.6586], ["Zr", 0.6784, 0.9102, 0.6485], ["O", 0.2267, 0.201, 0.743], ["O", 0.0795, 0.4873, 0.4085], ["O", 0.4136, 0.3536, 0.6706], ["H", 0.74, 0.87, 0.2067], ["H", 0.3123, 0.7088, 0.2182], ["H", 0.3611, 0.4861, 0.2241], ["H", 0.0424, 0.4517, 0.2496], ["H", 0.1197, 0.6558, 0.8732], ["H", 0.6141, 0.3509, 0.9172], ["H", 0.7668, 0.0945, 0.8041], ["H", 0.3963, 0.2064, 0.8735]]}, "definitions": "The barrier for holes is the channel's valence edge less the insulator's, and that for electrons is the insulator's conduction edge less the channel's. By our own rule, the glass's valence edge passes over one filled level for every 20 anions, which in oxides usually puts it 0.2 to 0.7 eV under the highest, and with nitrogen can put it further. Its conduction edge passes over up to as many empty levels that are spread over fewer than ten atoms.", "run_times": ["r²SCAN and HSE06 on the channel in our DFT code, 2 runs (3 to 12 atoms): 10 to 58 s each on 16 vCPUs (AMD EPYC).", "melt, quench and vibrations of the glass with PET-MAD, 6 runs (99 atoms): 1,673 to 2,534 s each on 4 vCPUs (AMD EPYC, Intel Xeon).", "r²SCAN relaxation of the glass in our DFT code, 6 runs (99 atoms): 88 to 442 s each on 16 vCPUs (AMD EPYC, Intel Xeon).", "levels of the glass in our DFT code, once with HSE06 and twice with dielectric-dependent PBE0, 6 runs (99 atoms): 208 to 513 s each on 16 vCPUs (AMD EPYC, Intel Xeon).", "melt and quench of the film with PET-MAD, 16 runs (132 atoms): 1,542 to 2,679 s each on 4 vCPUs (AMD EPYC).", "relaxation of the sheet on the film with PET-MAD and D3, 16 runs (168 atoms): 608 to 863 s each on 4 vCPUs (AMD EPYC).", "r²SCAN+rVV10 relaxation of the stack in our DFT code, 16 runs (168 atoms): 90 to 227 s each on 16 vCPUs (AMD EPYC, Intel Xeon)."]}